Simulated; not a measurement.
{"formula": "LiNiF4", "space_group": "C2/m", "property": "a calculation that gave no result", "of": {"calculation": "magnetocrystalline anisotropy", "settings": {"functional": "r2SCAN", "self-consistent": false}}, "method": {"name": "magnetocrystalline anisotropy, for the crystal as relaxed in r²SCAN+U (U = 2.4 eV on Ni)", "program": "dft"}, "notes": ["The remaining notes are on the crystal's structure and ground state.", "In our tests on five chlorides and bromides, the gap in r²SCAN with a U was up to 1.5 eV too narrow. We have tested no fluoride, whose gap may be several eV too narrow.", "r²SCAN+U can choose the wrong magnetic order, or give one to a crystal that really has none."], "structure": {"cell": {"a": 6.612, "b": 6.144, "c": 2.981, "beta": 92.84}, "sites": [["Li", "2a", 0, 0, 0], ["Ni", "2d", 0, 0.5, 0.5], ["F", "4h", 0, 0.2098, 0.5], ["F", "4i", 0.3124, 0, 0.0219]], "relaxed_in": "r²SCAN+U (U = 2.4 eV on Ni)", "starting_structure": "a calculated one, made by putting other elements into a structure from the Materials Project or the Crystallography Open Database and relaxing it with the learned potential PET-OMat"}, "ground_state": {"method": "r²SCAN+U", "program": "dft", "energy_above_hull_meV_per_atom": 8, "magnetic_order": "antiferromagnetic"}, "notes_on_the_results": {"notes": ["The anisotropy is not settled, since second variation couldn't be solved, and self-consistent runs alone aren't made for an order of so low a symmetry. The finest k-mesh has 100 points, with a smearing of 0.05 eV."]}, "run_times": {"this_calculation": ["r²SCAN single point with force-theorem magnetic anisotropy, stopped by an error (12 atoms, 100 k-points, spin-polarised): 15 s on 16 vCPUs (AMD EPYC).", "r²SCAN single point (12 atoms, 100 k-points, spin-polarised): 53 s on 4 vCPUs (Intel Xeon).", "pymatgen, Ewald sums of magnetic dipoles: 1 s on 4 vCPUs (AMD EPYC).", "Together these used 7.6 vCPU-minutes."]}}